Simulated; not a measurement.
{"formula": "Rb2NaGdF6", "space_group": "Fm-3m", "property": "effective masses", "method": {"name": "r²SCAN without spin–orbit coupling or phonons, as the bare bands' conductivity masses, averaged over each edge's carriers at 300 K", "program": "The DFT code and BoltzTraP2 26.3.1"}, "notes": ["The distance to the next band is the least at one k-point, among the states within 0.1 eV of the edge.", "A density-of-states mass is that of one band with both spins which would hold as many carriers.", "Spin–orbit coupling on its heavy atoms can change the masses markedly.", "The moments are held in their order, which a real crystal may have lost at 300 K. Another order, even of nearly the same energy, can halve or double a heavy mass.", "Values are capped at 50 mₑ. A heavier mass is only rough, and the interpolation's noise can make it far too light.", "The remaining notes are on the crystal's structure and ground state.", "The gap of a halide in r²SCAN is typically 25 to 35% too narrow, by our tests.", "r²SCAN can choose the wrong magnetic order, or give one to a crystal that really has none."], "caution": "Some of these results are doubtful; see the notes after them.", "structure": {"cell": {"a": 8.906}, "sites": [["Rb", "8c", 0.25, 0.25, 0.25], ["Na", "4a", 0, 0, 0], ["Gd", "4b", 0.5, 0.5, 0.5], ["F", "24e", 0.2527, 0, 0]], "relaxed_in": "r²SCAN", "starting_structure": "a calculated one from the Open Quantum Materials Database"}, "values": {"electron_mass_mₑ": "over 50", "electron_density_of_states_mass_mₑ": 33, "effective_density_of_conduction_states_at_300_K_per_cm3": 4.8e+21, "conduction_bottom_at": "Γ", "distance_to_the_next_conduction_band_of_its_spin_eV": 0.15, "distance_to_the_conduction_bottom_of_the_other_spin_eV": 0.21, "hole_mass_mₑ": 25, "hole_density_of_states_mass_mₑ": 22, "effective_density_of_valence_states_at_300_K_per_cm3": 2.6e+21, "valence_top_at": "Γ", "distance_to_the_next_valence_band_of_its_spin_eV": 0.0, "distance_to_the_valence_top_of_the_other_spin_eV": 0.89}, "ground_state": {"method": "r²SCAN", "program": "dft", "energy_above_hull_meV_per_atom": 23, "magnetic_order": "ferromagnetic", "kind_of_order_is_decided_in_this_method": false}, "notes_on_the_results": {"notes": ["Electrons, whose edge lies at Γ: 5000 mₑ in all directions. Their density-of-states mass, that of one band with both spins which would hold as many carriers as all their valleys do, is 33.0 mₑ. At the edge's own wavevector, the next band of its spin lies 0.16 eV higher. Among the states within 0.1 eV of the edge, that vertical distance falls to about 0.15 eV. The other spin's edge lies about 0.21 eV higher.", "Three bands of one spin meet at the valence top, to within 5 meV.", "HSE06 puts a band edge in another valley, so the masses may differ from these.", "HSE06 puts the conduction bottom in the other spin, so the electrons' masses may differ from these.", "The conduction bottom is probably gadolinium's empty 4f level, as it chiefly was in 161 of the 162 similar crystals with such heavy electrons whose edges we analysed. The electrons' masses then depend strongly on where that level falls, and in one repeat a second code's was nearly three times as heavy.", "The remaining notes are on the crystal's structure and ground state.", "The magnetic order is undecided, since the lowest states are too close to rank with confidence."], "on_the_method": {"known_error": "We have no test on magnets or on bands as narrow as its electrons' and holes', whose masses depend strongly on the functional, and whose real carriers often hop as small polarons."}}, "run_times": {"this_property": ["r²SCAN single point with band energies, 2 runs (10 atoms, 8×8×8 k-mesh, spin-polarised): 23 s (bands at 20 k-points) and 24 s (bands at 2 k-points) on 4 vCPUs (Intel Xeon).", "r²SCAN single point with band energies, 3 runs (10 atoms, 8×8×8 k-mesh, spin-polarised): from 6 s (bands at 72 k-points) to 13 s (bands at 320 k-points) on 16 vCPUs (AMD EPYC), summing to 30 s.", "BoltzTraP2, band interpolation and Boltzmann transport (10 atoms, 15 bands, 74 irreducible k-points): 17 s on 4 vCPUs (Intel Xeon).", "Together these used 12 vCPU-minutes."]}}